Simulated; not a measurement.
{"formula": "LaNiAl", "space_group": "P2_1/c", "property": "optical response and colour of a metal", "method": {"name": "r²SCAN", "program": "dft", "known_error": "In our tests on 21 metals, its reflectance near 633 nm missed the measured one by 4 percentage points in the median, but by 19 to 28 in copper, TiN and AuAl₂, and in an earlier test by 38 in VN."}, "notes": ["The spectrum is that of independent particles, without local fields or spin–orbit coupling. The free electrons' damping isn't calculated, but taken as 0.1 eV. The transitions between bands are smeared by 0.1 eV, and their lifetimes, which would smooth peaks and dips, are left out.", "A reflectance is a flat surface's at normal incidence, and the colour is that of its mirror reflection in daylight. They and ε are means over polarisations. The film is free-standing and has that mean ε, and the sunlight is AM1.5G. The sphere is far smaller than the wavelength, and a value for a range is a mean over photon energy.", "r²SCAN misplaces the f levels of La, so the transitions from or to them are unreliable.", "The lowest plasmon is taken as the first energy at which ε₁ rises through zero with an ε₂ under 2, or under 5 if that zero is sharp. The strongest peak of energy loss can lie far higher. Over 8 eV ε₁ often grazes zero, so the plasmon can be many eV wide, and another zero could have counted. Its energy hasn't been tested against measurement."], "values": {"unscreened_plasma_energy_of_free_electrons_eV": 2.21, "least_unscreened_plasma_energy_over_polarisations_eV": 1.89, "polarisation_of_plasmon_and_onset": "in the direction in which the crystal conducts best", "lowest_plasmon_eV": 12.33, "interband_onset_eV": null, "reflectance_percent": {"450 nm": 51, "550 nm": 51, "633 nm": 50, "650 nm": 50}, "permittivity_at_633_nm": {"ε1": 3.9, "ε2": 20}, "interband_ε2": {"0.5 eV": 59, "0.75 eV": 43, "1 eV": 37, "1.25 eV": 27, "1.5 eV": 21, "2 eV": 20, "3 eV": 15, "5 eV": 7.1}, "colour_CIELAB": {"L*": 77, "a*": -1, "b*": 0, "C*": 1}, "sunlight_absorbed_by_an_opaque_piece_percent": 46, "daylight_through_a_10_nm_film_percent": 23, "width_of_hyperbolic_range_eV": 0.0, "absorption_of_a_small_sphere_in_water_um2_per_um3": {"400 to 700 nm": 14, "700 to 1350 nm": 5.8}, "mean_interband_ε2_from_800_to_2500_nm": 35}, "structure": {"cell": {"a": 5.959, "b": 6.45, "c": 8.178, "beta": 125.8}, "sites": [["La", "4e", 0.201, 0.1359, 0.409], ["Ni", "4e", 0.3624, 0.6188, 0.3362], ["Al", "4e", 0.2854, 0.6278, 0.5938]], "relaxed_in": "r²SCAN", "starting_structure": "a guess, made by putting other elements into another crystal's structure, and relaxing or resizing it with learned potentials"}, "ground_state": {"method": "r²SCAN", "program": "dft", "energy_above_hull_meV_per_atom": 0, "magnetic_order": "none"}, "notes_on_the_results": {"notes": ["The free electrons' plasma energy is 2.21 eV (2.7 at 25° from a, 1.9 at 60° from c and 1.9 along b). The plasmon is given for light polarised in the direction in which the crystal conducts best. That polarisation's ε₁ first rises through zero at 0.33 eV, but with an ε₂ of 105 that is too damped to count as a plasmon. The lowest zero that is sharp, or has little loss, is the plasmon at 12.33 eV.", "For light polarised in the direction in which the crystal conducts best, the ε₂ of the transitions between bands is already over 1 at 0.3 eV, the lowest energy that is looked at, so no onset is given. A clear window, in which it stays under 1 just above the plasmon, is looked for only where the plasmon lies under 5 eV.", "At 633 nm, by axis, ε is 0.61 + 18i at 23° from c, 4.1 + 14i along b and 7.0 + 28i at 59° from a. Depending on the polarisation, the reflectance runs from 44 to 58%, a contrast of 14 points.", "The absorption of a small sphere of it in water has no strong, clear peak between 0.5 and 5 eV, but rises to 73 μm² per μm³ by 5 eV. The sphere's plasmon needs ε₁ near −3.5 and a small ε₂.", "From 0.34 eV to 1.54 eV, ε₁ is negative for one polarisation and positive for another, and that is the widest of several such stretches. But to count as hyperbolic it has to be larger in size than ε₂ in both, and no such range is 0.05 eV wide. Within that stretch it comes nearest at 0.60 eV, where ε is −18 + 52i at 25° from a and 27 + 56i at 61° from c."]}, "run_times": {"this_property": ["r²SCAN single point with independent-particle optics (12 atoms, 240 k-points, 120-point k-mesh for the optics, 206 bands, k·p interpolation between the k-points): 2.0 min on 16 vCPUs (Intel Xeon)."]}}